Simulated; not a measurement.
{"formula": "CaZrO3", "space_group": "I4/mcm", "property": "large polarons", "method": {"name": "r²SCAN, by Fröhlich's model and Feynman's solution of it, from the band masses, the Born charges and the vibrations at Γ", "program": "dft", "known_error": "In our tests on six simple semiconductors and halides, the electrons' coupling lay within 20% of the value that follows from measurements in five (listed by Devreese, arXiv:cond-mat/0004497) and was half of it in CuCl (whose measured phonon we took from memory), and holes, edges of d or f bands and compounds of Pb, Bi or Po weren't tested."}, "notes": ["The remaining notes are on the crystal's structure and ground state.", "The gap in r²SCAN is typically 20 to 30% too narrow, by our tests."], "caution": "Some of these results are doubtful; see the notes after them.", "values": {"electron_frohlich_coupling": null, "electron_polaron_binding_meV": null, "electron_polaron_mass_m_e": null, "hole_frohlich_coupling": null, "hole_polaron_binding_meV": null, "hole_polaron_mass_m_e": null, "mean_longitudinal_polar_phonon_meV": null}, "structure": {"cell": {"a": 5.657, "c": 8.238}, "sites": [["Ca", "4b", 0, 0.5, 0.25], ["Zr", "4c", 0, 0, 0], ["O", "4a", 0, 0, 0.25], ["O", "8h", 0.1736, 0.6736, 0]], "relaxed_in": "r²SCAN", "starting_structure": "a guess, made by putting other elements into a known structure and scaling its cell"}, "ground_state": {"method": "r²SCAN", "program": "dft", "energy_above_hull_meV_per_atom": 73, "magnetic_order": "none"}, "notes_on_the_results": {"notes": ["A vibration at Γ is imaginary, at 174i cm⁻¹, so the crystal would distort. That vibration's kinetic energy is 89% O and 11% Ca. The model can't be solved with that vibration. ε∞, which doesn't depend on the vibrations, is 4.27.", "The remaining notes are on the crystal's structure and ground state.", "The crystal lies 73 meV per atom above another structure of this formula, a measured one (COD 1532747) in space group Pnma."]}, "run_times": {"this_property": ["r²SCAN DFPT Γ-point phonons, permittivity and Born charges with their ground state (10 atoms, 75 k-points, further k-points of its own for the field's response): 17 s on 16 vCPUs (Intel Xeon).", "r²SCAN single point with band energies, 4 runs (10 atoms, 75 k-points): from 5 s (bands at 5 k-points) to 9 s (bands at 49 k-points) on 4 vCPUs (Intel Xeon), summing to 29 s.", "Together these used 6.5 vCPU-minutes."]}}